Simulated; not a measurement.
{"material": "amorphous Nb₀.₉Mg₀.₁O₂.₃₅ on GaN", "family": "amorphous insulators on GaN and silicon carbide", "design": {"channel": "GaN", "host": "Nb", "guest": "Mg", "share": 0.1, "nitrogen": 0}, "what": "one cell of amorphous Nb₀.₉Mg₀.₁O₂.₃₅", "formula": "Mg3Nb28O73", "method": "Quenched from the melt with the learned potential PET-MAD, which also gave the vibrations, and relaxed with its cell in r²SCAN (our DFT code). The gap with vibrations is from one snapshot, so its difference from the gap at rest is noisy. A gap is at Γ. It passes over one filled level for every 20 anions, and up to as many empty ones that are spread over fewer than ten atoms. Our DFT code is version 0.2.0, and VASP is version 6.6.1, in our patched build r10. PET-MAD gives forces in two ways, as the gradient of its energy and by a quicker direct prediction, which needn't agree with it. This cell was quenched with the gradient, and the glasses in the method's own check against measurements with the direct forces. The optical permittivity is from r²SCAN in VASP.", "check_against_measurements": {"summary": "Barriers for holes were compared with 18 photoemission values from three groups, mostly of simple oxides on GaN. A change of insulator within one group's values was 0.63 eV off, against 1.03 eV for predicting no change, but among the metal oxides alone it was hardly better than predicting no change. Barriers for electrons failed the same check (1.6 eV off, no better than no change), and oxynitrides, the interface's own dipole and the other properties are unchecked.", "properties": {"barrier for holes": {"bar": "missed, with an error in a change of 0.63 eV, where 0.5 was allowed and predicting no change gives 1.03", "least_change_taken_as_resolved": "0.65 eV"}}, "failed": {"barrier for electrons": "an error in a change of 1.63 eV, against a bar of 0.50 and 1.60 for predicting no change"}}, "known_limit": "Against 12 measured cases on GaN and SiC, ten of this method's conduction edges were within about 0.8 eV, as often high as low. MgO's was about 3 eV too low, and that of an oxide of Al and Ti 1.5 eV too high. So a change in the barrier for electrons between insulators was no better than predicting none.", "caveats": ["By our own rule, a cell is partly crystallised if its cations' strongest Bragg peak is over half a perfect crystal's. Glassy ones have 0.15 to 0.4 of it, and some lie between.", "The hybrid's gaps of these glasses can miss those of real films by about 2 eV either way. Silica's is 9.9 eV against a measured 8.9 (Afanas'ev and Stesmans, 2000), and MgO's barriers on GaN are 2.3 eV for holes and 0.1 for electrons, against a measured 1.2 and 2.8 (Supardan and colleagues, 2019)."], "quench_ps": 14.1, "partly_crystallised": false, "density_g_cm3": 3.971, "optical_permittivity_zz": 4.282, "gap_ev": {"r2scan": 3.402, "hse06": 4.416, "dielectric_dependent_pbe0": 5.03, "dielectric_dependent_pbe0_with_vibrations": 4.787}, "cations": {"Mg": {"anions_around": 5.333, "median_bond_angstrom": 2.06}, "Nb": {"anions_around": 5.321, "median_bond_angstrom": 1.934}}, "largest_force_left_ev_angstrom": 0.025, "structure_from_learned_potential": {"lattice_angstrom": [[11.812, 0.0, 0.0], [0.0, 11.812, 0.0], [0.0, 0.0, 11.812]], "sites_fractional": [["O", 0.61, 0.6852, 0.6925], ["Nb", 0.7626, 0.1328, 0.3883], ["Nb", 0.2216, 0.7634, 0.5348], ["O", 0.9878, 0.1976, 0.6916], ["Nb", 0.5783, 0.3751, 0.4791], ["O", 0.1682, 0.4457, 0.3642], ["O", 0.6276, 0.8012, 0.5153], ["Nb", 0.3504, 0.0007, 0.6777], ["O", 0.1644, 0.3299, 0.7178], ["O", 0.7268, 0.1752, 0.7419], ["Nb", 0.8473, 0.7103, 0.0448], ["O", 0.0604, 0.5214, 0.7796], ["O", 0.1502, 0.4897, 0.1255], ["O", 0.3738, 0.7163, 0.5833], ["O", 0.4939, 0.6797, 0.387], ["Nb", 0.3017, 0.0714, 0.9578], ["O", 0.3723, 0.7385, 0.8363], ["O", 0.064, 0.0535, 0.5229], ["Nb", 0.2448, 0.3685, 0.0989], ["O", 0.5139, 0.3154, 0.6475], ["O", 0.6052, 0.4532, 0.3389], ["Nb", 0.0267, 0.1504, 0.2291], ["O", 0.4755, 0.9545, 0.6216], ["O", 0.8481, 0.6521, 0.7617], ["O", 0.845, 0.1448, 0.5286], ["O", 0.0568, 0.8156, 0.5715], ["O", 0.7107, 0.4614, 0.7678], ["O", 0.383, 0.0746, 0.8228], ["O", 0.4119, 0.008, 0.0541], ["O", 0.5952, 0.3005, 0.8851], ["Nb", 0.645, 0.318, 0.723], ["Nb", 0.636, 0.2891, 0.0378], ["Nb", 0.7089, 0.8615, 0.3993], ["O", 0.2906, 0.2087, 0.0301], ["O", 0.6483, 0.963, 0.0745], ["O", 0.0165, 0.6383, 0.3079], ["O", 0.8223, 0.4837, 0.3422], ["Nb", 0.9044, 0.607, 0.4018], ["O", 0.115, 0.2608, 0.1739], ["Nb", 0.2634, 0.3402, 0.4072], ["O", 0.5176, 0.2657, 0.1267], ["O", 0.5418, 0.5674, 0.881], ["O", 0.658, 0.2448, 0.3771], ["O", 0.1259, 0.3625, 0.9488], ["O", 0.1434, 0.2365, 0.4579], ["Nb", 0.2175, 0.4779, 0.6806], ["Nb", 0.2195, 0.0681, 0.4372], ["O", 0.7364, 0.1745, 0.0588], ["O", 0.3143, 0.1562, 0.3543], ["Nb", 0.9856, 0.2353, 0.5286], ["Nb", 0.4475, 0.6858, 0.2253], ["O", 0.8647, 0.8647, 0.0863], ["Nb", 0.3907, 0.5995, 0.9292], ["O", 0.7868, 0.0476, 0.2483], ["O", 0.796, 0.7202, 0.3813], ["Nb", 0.5166, 0.9558, 0.1707], ["O", 0.7082, 0.3446, 0.5725], ["O", 0.594, 0.6181, 0.1891], ["Nb", 0.801, 0.0166, 0.0844], ["O", 0.1668, 0.6298, 0.6287], ["O", 0.9004, 0.9787, 0.7029], ["O", 0.8262, 0.0264, 0.9165], ["O", 0.7119, 0.4178, 0.1031], ["O", 0.4323, 0.6788, 0.0545], ["Nb", 0.8614, 0.1144, 0.7919], ["Nb", 0.2218, 0.7906, 0.8563], ["O", 0.1554, 0.126, 0.8718], ["O", 0.2149, 0.6513, 0.9407], ["Mg", 0.168, 0.5835, 0.2732], ["O", 0.6249, 0.8552, 0.2695], ["O", 0.346, 0.4572, 0.0087], ["Nb", 0.084, 0.2578, 0.8387], ["Nb", 0.9959, 0.6475, 0.7106], ["O", 0.5459, 0.5214, 0.5448], ["Mg", 0.4514, 0.2253, 0.2747], ["Nb", 0.7043, 0.5139, 0.2286], ["Nb", 0.9642, 0.9422, 0.5629], ["O", 0.4403, 0.317, 0.4241], ["O", 0.9641, 0.3792, 0.5281], ["O", 0.867, 0.9174, 0.445], ["O", 0.5145, 0.0713, 0.2635], ["Nb", 0.5191, 0.6789, 0.5416], ["O", 0.1182, 0.0446, 0.3033], ["O", 0.9296, 0.2265, 0.887], ["Nb", 0.6809, 0.6124, 0.8063], ["O", 0.326, 0.5095, 0.7796], ["O", 0.7259, 0.6929, 0.9444], ["O", 0.4089, 0.8412, 0.2185], ["O", 0.0696, 0.7632, 0.7967], ["Mg", 0.0951, 0.5348, 0.9663], ["O", 0.6725, 0.0159, 0.4434], ["O", 0.3298, 0.5963, 0.2396], ["O", 0.9292, 0.2046, 0.3473], ["O", 0.8157, 0.6252, 0.1709], ["O", 0.2602, 0.9164, 0.4721], ["O", 0.2875, 0.4247, 0.5485], ["O", 0.2491, 0.8745, 0.7059], ["O", 0.32, 0.3445, 0.2389], ["O", 0.2855, 0.1115, 0.5841], ["O", 0.9464, 0.6169, 0.5559], ["O", 0.2237, 0.9191, 0.9488], ["O", 0.956, 0.0854, 0.1062], ["O", 0.9698, 0.6419, 0.989], ["O", 0.2114, 0.6985, 0.4039]]}, "structure_after_r2scan": {"lattice_angstrom": [[11.883, 0.259, -0.334], [0.259, 11.538, -0.278], [-0.334, -0.278, 11.739]], "sites_fractional": [["O", 0.5757, 0.7103, 0.7296], ["Nb", 0.7209, 0.1049, 0.3833], ["Nb", 0.2077, 0.759, 0.5311], ["O", 0.9697, 0.1983, 0.6675], ["Nb", 0.5869, 0.404, 0.4869], ["O", 0.1792, 0.44, 0.3589], ["O", 0.6745, 0.7874, 0.5554], ["Nb", 0.351, 0.9727, 0.6661], ["O", 0.1364, 0.333, 0.6902], ["O", 0.726, 0.1753, 0.7326], ["Nb", 0.8451, 0.7149, 0.0497], ["O", 0.0488, 0.5288, 0.781], ["O", 0.1539, 0.4951, 0.1239], ["O", 0.365, 0.7082, 0.5569], ["O", 0.5349, 0.7363, 0.4002], ["Nb", 0.3144, 0.061, 0.9473], ["O", 0.356, 0.7345, 0.843], ["O", 0.0659, 0.0586, 0.4992], ["Nb", 0.2459, 0.3619, 0.0957], ["O", 0.517, 0.3346, 0.6391], ["O", 0.638, 0.4578, 0.3532], ["Nb", 0.0435, 0.1558, 0.2199], ["O", 0.4748, 0.8962, 0.6133], ["O", 0.8167, 0.6657, 0.785], ["O", 0.8544, 0.1226, 0.4848], ["O", 0.0552, 0.8384, 0.552], ["O", 0.7039, 0.4687, 0.7919], ["O", 0.3964, 0.0381, 0.8148], ["O", 0.424, 0.9998, 0.0496], ["O", 0.5837, 0.3044, 0.879], ["Nb", 0.6436, 0.3258, 0.7273], ["Nb", 0.6335, 0.3022, 0.034], ["Nb", 0.7031, 0.808, 0.4041], ["O", 0.3003, 0.2061, 0.014], ["O", 0.6534, 0.9634, 0.065], ["O", 0.0142, 0.601, 0.3491], ["O", 0.8475, 0.4428, 0.3126], ["Nb", 0.9123, 0.5457, 0.428], ["O", 0.1188, 0.2604, 0.1479], ["Nb", 0.2799, 0.3404, 0.4159], ["O", 0.5325, 0.2726, 0.1329], ["O", 0.5276, 0.5668, 0.899], ["O", 0.6292, 0.2365, 0.4019], ["O", 0.1277, 0.3591, 0.9319], ["O", 0.1559, 0.2403, 0.4716], ["Nb", 0.2024, 0.4812, 0.6811], ["Nb", 0.2281, 0.0735, 0.4423], ["O", 0.7419, 0.1846, 0.0374], ["O", 0.3327, 0.1644, 0.3776], ["Nb", 0.9935, 0.2382, 0.5118], ["Nb", 0.4521, 0.6966, 0.2439], ["O", 0.8722, 0.8702, 0.0879], ["Nb", 0.3775, 0.5973, 0.944], ["O", 0.775, 0.0694, 0.2388], ["O", 0.7737, 0.6488, 0.3832], ["Nb", 0.5333, 0.9503, 0.172], ["O", 0.7154, 0.365, 0.5859], ["O", 0.5874, 0.6119, 0.2041], ["Nb", 0.7977, 0.0244, 0.0732], ["O", 0.1598, 0.6316, 0.6211], ["O", 0.8956, 0.9744, 0.6765], ["O", 0.8222, 0.0139, 0.9028], ["O", 0.7108, 0.4329, 0.0966], ["O", 0.4139, 0.6828, 0.0745], ["Nb", 0.8586, 0.1007, 0.7838], ["Nb", 0.208, 0.794, 0.8577], ["O", 0.1777, 0.126, 0.8332], ["O", 0.2011, 0.6614, 0.9474], ["Mg", 0.1711, 0.5829, 0.2771], ["O", 0.643, 0.8417, 0.2524], ["O", 0.3447, 0.4546, 0.0139], ["Nb", 0.0858, 0.2524, 0.8156], ["Nb", 0.9605, 0.6559, 0.734], ["O", 0.5566, 0.5567, 0.5502], ["Mg", 0.4726, 0.2376, 0.2836], ["Nb", 0.7223, 0.5244, 0.2365], ["Nb", 0.9499, 0.9548, 0.5293], ["O", 0.4426, 0.3624, 0.4152], ["O", 0.9661, 0.3962, 0.5098], ["O", 0.856, 0.8763, 0.4206], ["O", 0.5401, 0.0758, 0.2651], ["Nb", 0.523, 0.722, 0.5662], ["O", 0.148, 0.0508, 0.2908], ["O", 0.9454, 0.2042, 0.8758], ["Nb", 0.6581, 0.6228, 0.8311], ["O", 0.3033, 0.5054, 0.7955], ["O", 0.7036, 0.7044, 0.9704], ["O", 0.4175, 0.8589, 0.2283], ["O", 0.0525, 0.7778, 0.7934], ["Mg", 0.0927, 0.5349, 0.9632], ["O", 0.6601, 0.9799, 0.4419], ["O", 0.3424, 0.608, 0.2756], ["O", 0.965, 0.2215, 0.341], ["O", 0.8257, 0.6333, 0.1751], ["O", 0.2656, 0.9204, 0.4917], ["O", 0.2894, 0.4212, 0.5633], ["O", 0.2393, 0.8689, 0.7051], ["O", 0.3242, 0.3308, 0.2309], ["O", 0.3053, 0.1093, 0.5963], ["O", 0.924, 0.6313, 0.5792], ["O", 0.2157, 0.9291, 0.9528], ["O", 0.9522, 0.0829, 0.1101], ["O", 0.9594, 0.6396, 0.9798], ["O", 0.1859, 0.7201, 0.387]]}, "run_times": ["r²SCAN and HSE06 on the channel's crystal in our DFT code (4 atoms): 11 s on 16 vCPUs (Intel Xeon).", "melt and quench of the insulator on the channel with PET-MAD, 10 runs (281 atoms): 823 to 2,126 s each on 16 vCPUs (AMD EPYC, Intel Xeon).", "r²SCAN relaxation of the stack in our DFT code, 10 runs (371 atoms): 437 to 1,902 s each on 16 vCPUs (AMD EPYC, Intel Xeon).", "melt, quench and vibrations of the glass with PET-MAD, on its energy's gradient, 6 runs (104 atoms): 2,005 to 3,654 s each on 4 vCPUs (AMD EPYC, Intel Xeon).", "r²SCAN relaxation of the glass in our DFT code, 6 runs (104 atoms): 171 to 1,879 s each on 16 vCPUs (AMD EPYC, Intel Xeon).", "levels of the glass in our DFT code, once with HSE06 and twice with dielectric-dependent PBE0, 6 runs (104 atoms): 229 to 874 s each on 16 vCPUs (AMD EPYC, Intel Xeon)."]}